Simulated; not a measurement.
{"formula": "YAg2SnCl8", "space_group": "P2/m", "property": "optical response and colour of a metal", "method": {"name": "r²SCAN+rVV10", "program": "dft", "known_error": "In our tests on 21 metals, its reflectance near 633 nm missed the measured one by 4 percentage points in the median, but by 19 to 28 in copper, TiN and AuAl₂, and in an earlier test by 38 in VN."}, "notes": ["The spectrum is that of independent particles, without local fields or spin–orbit coupling. The free electrons' damping isn't calculated, but taken as 0.1 eV. The transitions between bands are smeared by 0.1 eV, and their lifetimes, which would smooth peaks and dips, are left out.", "A reflectance is a flat surface's at normal incidence, and the colour is that of its mirror reflection in daylight. They and ε are means over polarisations. The film is free-standing and has that mean ε, and the sunlight is AM1.5G. The sphere is far smaller than the wavelength, and a value for a range is a mean over photon energy. The dip is the lowest clear local minimum from 390 to 750 nm, and its place is only rough.", "The lowest plasmon is taken as the first energy at which ε₁ rises through zero with an ε₂ under 2, or under 5 if that zero is sharp. The strongest peak of energy loss can lie far higher."], "caution": "The crystal's structure or ground state is in some doubt; see the notes after the results.", "structure": {"cell": {"a": 6.1, "b": 7.963, "c": 6.416, "beta": 93.28}, "sites": [["Ag", "2i", 0, 0.2527, 0], ["Y", "1g", 0.5, 0, 0.5], ["Sn", "1h", 0.5, 0.5, 0.5], ["Cl", "2m", 0.2414, 0, 0.1629], ["Cl", "2n", 0.2347, 0.5, 0.1731], ["Cl", "4o", 0.2676, 0.2493, 0.6566]], "relaxed_in": "r²SCAN+rVV10", "starting_structure": "a calculated one from the Alexandria database"}, "values": {"unscreened_plasma_energy_of_free_electrons_eV": 1.52, "least_unscreened_plasma_energy_over_polarisations_eV": 0.58, "polarisation_of_plasmon_and_onset": "in the direction in which the crystal conducts best", "lowest_plasmon_eV": 0.91, "interband_onset_eV": 1.05, "width_of_clear_window_above_plasmon_eV": 0.13, "reflectance_percent": {"450 nm": 11, "550 nm": 9, "633 nm": 8, "650 nm": 7}, "permittivity_at_633_nm": {"ε1": 3.0, "ε2": 0.44}, "dip_in_reflectance": {"wavelength_nm": 660, "reflectance_percent": 7}, "interband_ε2": {"0.5 eV": 0.01, "0.75 eV": 0.68, "1 eV": 0.42, "1.25 eV": 1.5, "1.5 eV": 2.2, "2 eV": 0.37, "3 eV": 0.33, "5 eV": 2.1}, "colour_CIELAB": {"L*": 37, "a*": -3, "b*": -6, "C*": 7}, "sunlight_absorbed_by_an_opaque_piece_percent": 86, "daylight_through_a_10_nm_film_percent": 95, "width_of_hyperbolic_range_eV": 0.53, "absorption_of_a_small_sphere_in_water_um2_per_um3": {"400 to 700 nm": 2.2, "700 to 1350 nm": 5.5}, "mean_interband_ε2_from_800_to_2500_nm": 0.96}, "ground_state": {"method": "r²SCAN+rVV10", "program": "dft", "energy_above_hull_meV_per_atom": 68, "magnetic_order": "none"}, "notes_on_the_results": {"notes": ["The free electrons' plasma energy is 1.52 eV (2.3 at 45° from c, 1.2 along b and 0.6 at 41° from a). The plasmon is given for light polarised in the direction in which the crystal conducts best. With the transitions between bands, the lowest plasmon lies at 0.91 eV, where that polarisation's ε₁ rises through zero and ε₂, with the free electrons' part, is 1.1.", "Up to 8 eV, the mean ε₂ of the transitions between bands has local peaks of 2.2 at 1.4 eV, 0.49 at 2.6 eV, 3.5 at 5.6 eV and 4.4 at 7.3 eV. For light polarised in the direction in which the crystal conducts best, the ε₂ of the transitions between bands first reaches 1 at 1.05 eV. It stays under 1 from the plasmon up to 1.05 eV, which is a clear window of 0.13 eV.", "At 633 nm, depending on the polarisation, the reflectance runs from 4 to 10%, a contrast of 5 points by the unrounded values.", "Between 0.5 and 5 eV, a small sphere of it in water absorbs with its most prominent peak at 0.75 eV, where its cross-section for each volume is 21 μm² per μm³ and ε is −3.3 + 1.3i for the polarisation that absorbs most. The sphere's plasmon needs ε₁ near −3.5 and a small ε₂.", "From 0.31 eV to 0.84 eV the crystal is hyperbolic: ε₁ is negative for one polarisation and positive for another, and in both larger in size than ε₂. The loss matters least at 0.55 eV, where ε is −11 + 3.0i at 45° from c and 3.2 + 0.19i at 41° from a. Its lower end is set by the positive ε₁, and just beyond it ε is 0.91 + 1.1i at 41° from a. Its upper end is set by the negative ε₁, and just beyond it ε is −1.1 + 1.1i at 45° from c.", "The remaining notes are on the crystal's structure and ground state.", "The ground state's Fermi level lies about 0.4 eV below a gap of about 2.6 eV, with 1 hole between them for every 12 atoms.", "In our runs, under 1% of the halogen-rich crystals that began from a measured structure were metals without moments. So the real crystal may distort, split its valences or take moments, and have a gap, though HSE06 seldom opened one in such a metal's own structure."]}, "run_times": {"this_property": ["r²SCAN+rVV10 single point with independent-particle optics (12 atoms, 200 k-points, 100-point k-mesh for the optics, 151 bands, k·p interpolation between the k-points): 75 s on 16 vCPUs (Intel Xeon)."]}}